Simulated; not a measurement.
{"formula": "Ti3VSb2(PO4)6", "space_group": "R3", "property": "magnetic ground state among collinear orders", "method": {"name": "r²SCAN+U (U = 1.4 eV on Ti and 1 eV on V)", "program": "dft", "known_error": "On oxides and halides with a U in our tests, it told rightly whether a magnet has a net moment or is an antiferromagnet in 158 of 184, missed measured ordered moments by 0.3 μB on average, and gave an order to 10 of 11 that really have none. Its competing phases and elements may have used any of our builds. Put on one zero, their energies agreed within 0.13 meV per atom in nine of ten, but about one magnetic run in fifty ended in another state."}, "notes": ["The moments are spins alone, and a site's is that within a sphere whose radius is about 0.4 of its atom's shortest bond.", "A label such as Ti1 counts that element's sites, in the structure's order.", "The values with spin–orbit coupling rest on a further run, with no atom moved and the spins started along c. All the others leave it out.", "In our tests on oxides, the gap in r²SCAN with a U missed measured ones by 0.5 eV on average, and was about as often too wide as too narrow."], "caution": "Some of these results are doubtful; see the notes after them.", "structure": {"cell": {"a": 8.669, "c": 22.238}, "sites": [["Ti", "3a", 0, 0, 0], ["Ti", "3a", 0, 0, 0.2015], ["Ti", "3a", 0, 0, 0.5045], ["V", "3a", 0, 0, 0.7039], ["Sb", "3a", 0, 0, 0.3686], ["Sb", "3a", 0, 0, 0.8612], ["P", "9b", 0.0015, 0.7122, 0.0976], ["P", "9b", 0.0373, 0.3683, 0.2639], ["O", "9b", 0.019, 0.2097, 0.5404], ["O", "9b", 0.0208, 0.8088, 0.0387], ["O", "9b", 0.019, 0.8241, 0.1526], ["O", "9b", 0.0305, 0.8321, 0.7684], ["O", "9b", 0.1366, 0.442, 0.3215], ["O", "9b", 0.1589, 0.4864, 0.9219], ["O", "9b", 0.1703, 0.6839, 0.0987], ["O", "9b", 0.1756, 0.4837, 0.5983]], "relaxed_in": "r²SCAN+U (U = 1.4 eV on Ti and 1 eV on V)", "starting_structure": "a calculated one from the Alexandria database"}, "values": {"magnetic_order": "ferrimagnetic", "kind_of_order_is_decided_in_this_method": false, "net_moment_μB_per_formula_unit": 1.0, "magnetisation_T": 0.024, "site_moments_μB": {"Ti1": -0.69, "Ti2": 0.04, "Ti3": -0.67, "V": 2.24}, "with_spin_orbit": {"sizes_of_spin_moments_μB": {"Ti": {"from": 0.03, "to": 0.69}, "V": 2.24}, "net_spin_moment_μB_per_formula_unit": 1.0}, "without_it_on_the_same_k_points": {"sizes_of_spin_moments_μB": {"Ti": {"from": 0.04, "to": 0.69}, "V": 2.24}, "net_spin_moment_μB_per_formula_unit": 1.0}, "list_of_orders": [{"order": "the ground state's order (spins opposed in all of the Ti3–V pairs at 4.44 Å, all of the Ti1–V pairs at 5.07 Å and all of the Ti3–V pairs at 5.82 Å)", "energy_meV_per_magnetic_atom": -0.9}, {"order": "spins opposed in all of the Ti3–V pairs at 4.44 Å, 2/3 of the Ti1–V pairs at 5.07 Å and 1/3 of the Ti3–V pairs at 5.82 Å", "energy_meV_per_magnetic_atom": -0.7}, {"order": "spins opposed in all of the Ti3–V pairs at 4.44 Å, 2/3 of the Ti1–V pairs at 5.07 Å and 2/3 of the Ti3–V pairs at 5.82 Å", "energy_meV_per_magnetic_atom": -0.6}, {"order": "parallel spins", "energy_meV_per_magnetic_atom": 0}]}, "ground_state": {"method": "r²SCAN+U", "program": "dft", "energy_above_hull_meV_per_atom": 83}, "notes_on_the_results": {"notes": ["By their coarse meshes of k-points, the list's energies can be several meV off.", "The lowest orders that were compared lie within 1 meV per magnetic atom of each other, so in this method the crystal would order only below about 10 K, if at all, unless other pairs of spins couple more strongly.", "The magnetic order is undecided, since the lowest states are too close to rank with confidence. One of them has opposed spins and no net moment, and the values are for another. Spins are opposed in all of the Ti3–V pairs at 4.43 Å and in all of the Ti1–V pairs at 5.07 Å.", "No state is clearly lower than this one, of those found from nine collinear starts. The list's distances and energies, per magnetic atom, are from rougher runs with fewer k-points, on the structure relaxed from parallel spins. With the two compared states relaxed and with the full k-points, this state lies 0.8 meV per magnetic atom below parallel spins. In the rougher runs, an opposed order at +0.7 meV per magnetic atom has a gap in r²SCAN+U that is 0.05 eV wider than parallel spins'. The list leaves out further states, from −0.5 up. The atoms that count as magnetic here are 2/3 of the Ti and all of the V.", "The electrons with a U may settle in several states, and this is the lowest that a search found in this cell."]}}